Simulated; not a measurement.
{"title": "SiH₄(g) → SiH₃* + H*, at two bonded surface atoms (bare In and bare P) on InP(110)", "sort": "dissociative adsorption", "process": "epitaxy on InP from the vapour, or its doping, pretreatment or contamination", "equation": "SiH₄(g) → SiH₃* + H*", "surface": "InP(110): unreconstructed, and the face of cleavage rather than the usual one of growth. It is clean. The site is two bonded surface atoms (In and P), which are bare. In the equation, * marks a group on the surface.", "molecules": ["silane"], "series": [{"series": "dissociative adsorption, as the face changes (reaction: SiH₄(g) → SiH₃* + H*; crystal: InP; cover of the other sites: none)", "what_changes": "the face", "here": "(110), at two bonded surface atoms (bare In and bare P)"}, {"series": "dissociative adsorption, as the reaction changes (crystal: InP; face: (110); cover of the other sites: none; at two bonded surface atoms (bare In and bare P))", "what_changes": "the reaction", "here": "SiH₄(g) → SiH₃* + H*"}, {"series": "dissociative adsorption, as the crystal changes (reaction: SiH₄(g) → SiH₃* + H*; face: (110); cover of the other sites: none; site: two bonded surface atoms)", "what_changes": "the crystal", "here": "InP, at two bonded surface atoms (bare In and bare P)"}, {"series": "dissociative adsorption, as the site changes (reaction: SiH₄(g) → SiH₃* + H*; crystal: InP; face: (110); cover of the other sites: none)", "what_changes": "the site", "here": "at two bonded surface atoms (bare In and bare P)"}], "method": {"slab": "The slab has 5 atomic layers, and was built at the bulk's r²SCAN+rVV10 lattice constants. Its lowest layer is held, as is the underside's ending of H. The top's reconstruction and cover were chosen, and weren't tested against others. For this record DFT relaxed all but the 24 held atoms of the slab's 72 (In₃₀P₃₀H₁₂), in a periodic cell of 12.49 by 11.77 Å at 90° (1.47 nm²) that is 25 Å high. Any DFT that went into making the slab beforehand, as for its lattice constants, was done in our DFT code, another plane-wave PAW code.", "dft": "Plane-wave PAW DFT in VASP 6.6.1, with a cutoff of 500 eV, a 2×2 mesh of k-points shifted from Γ by 0.5 and 0.5 of a step, Gaussian smearing of 0.02 eV and a dipole correction. Each gas is one molecule in a box, at the same cutoff. The PAW datasets are VASP's H_GW, In_d, P_h and Si, whose projectors are applied in real space on slabs. Structures were converged on r²SCAN+rVV10's own forces, to 0.03 eV/Å unless a doubt says otherwise, by our optimiser, in which a learned potential only chooses the next point. Each energy is then a single point from a fresh start, with its total moment held at a whole number. Where a closed shell on a slab had orbitals that polarise easily, or a narrow gap, a start with opposed moments was tried too, and a triplet if that won, if the gap was narrow or, in r²SCAN+rVV10, if one atom had filled and empty levels close together. A molecule with a small gap was tried at other total moments. Other methods began from r²SCAN+rVV10's moments, and on a slab kept an open shell's total. The lowest state is given, and that search can miss a lower one. The values in HSE06-D3(BJ), rev-vdW-DF2 and RPBE are such single points on r²SCAN+rVV10's structures, and not those methods' own minima or saddles. RPBE has no dispersion term, so can put a state that dispersion binds, as it does a large adsorbed molecule, far too high. Short launches in RPBE start each run, seed its spins, and print the charges of r²SCAN+rVV10's orbitals, which they then hold still. Their energies and forces, of which VASP can warn, aren't used.", "search": "Paths were searched with the potential PET-MAD (PET-MAD-S 1.6, learned from r²SCAN without spin), with D3(BJ) added. From 2 choices of reacting atoms it relaxed 105 poses with the bonds half made, tried to climb from 18 of them to saddles, and drove the bonds from 10 other starts, and found 21 paths, repeats included. The choices were of these sorts: SiH₃ goes to the In atom and H to the P atom; SiH₃ goes to the P atom and H to the In atom. 3 of the lowest paths were then tried in DFT. The record gives one that runs downhill from the gas if there is one, and otherwise the lowest, preferring those without side reactions. Each saddle has a negative curvature in DFT, and was followed down on both sides. A lower path, or another reaction altogether, may exist. Any barrier between the gas and the path's start wasn't searched for in DFT.", "zero_point_terms": "They are harmonic, from the vibrations of 11 atoms at and around the reacting bonds, with all the others held. Each is for r²SCAN+rVV10's own states, and needn't suit a method whose value is between others. DFT's are from central differences of 0.03 Å, which soften the turning of an X–H, so that a free H₂'s or HF's reads up to about 200i cm⁻¹. "}, "known_errors": ["This sort of step missed our check against measurements. Against 3 measured activation energies of hydrides' and HCl's sticking on Si(001) and Ge(001), with zero-point terms added and the lowest of our mechanisms for each, r²SCAN+rVV10 was off by 0.33 eV on average (98% of their mean size), and too low in each. On the same structures the error was 0.26 eV (77%) in HSE06-D3(BJ), 0.21 eV (62%) in rev-vdW-DF2, 0.19 eV (57%) in RPBE. An apparent activation energy of sticking is only a rough measure of the saddle's energy from the gas. These checks, and any counts of repeated searches, are from calculations in our DFT code, another code. On our DFT code's structures for 81 cases, VASP's barriers and energies differed from that code's by a mean 0.016 eV in r²SCAN+rVV10 (1.4% of their mean size), by 0.009 eV or less in HSE06-D3(BJ) and RPBE (under 1%), and by 0.031 eV in rev-vdW-DF2 (3%). In the 38 quickest of 64 cases that were repeated whole, r²SCAN+rVV10's values differed by a median 0.013 eV (1%). But three of those searches ended with another path or site, and had values up to fourfold, or 1.5 eV, apart.", "In 94 random steps of this kind, a second search with two to four times the tries found a path more than 0.1 eV lower, or one with no barrier, in 6, where barriers averaged 1.0 eV. Six slower ones hadn't ended, and neither search can find a mechanism that wasn't among its routes.", "In our DFT code, a finer k-mesh moved barriers and reaction energies by under 0.01 eV on average (under 1%), and by 0.17 eV at most.", "Energies are electronic ones, extrapolated to no smearing, with no zero-point, thermal or entropy terms and no spin–orbit coupling. They hold for this slab and coverage, and the slab's size wasn't varied for this case."], "reacting_bonds": {"site_and_mechanism": "SiH₃ goes to the P atom and H to the In atom", "bonds_to_form": ["Si73–P4", "H74–In8"], "bonds_to_break": ["Si73–H74"]}, "outcome": "One saddle was found on the path.", "values": [{"quantity": "barrier", "definition": "The energy of the saddle less that of the path's start.", "eV": {"r²SCAN+rVV10": 1.21, "HSE06-D3(BJ)": 1.2, "rev-vdW-DF2": 1.21, "RPBE": 1.16}, "agreement": "The slab's 3 methods with dispersion span 0.01 eV, or 1% of r²SCAN+rVV10's value.", "zero_point_term_to_add_eV": {"r²SCAN+rVV10": -0.04}}, {"quantity": "saddle's energy from the gas", "definition": "The energy of the saddle less that of the reactants apart. It's negative where the saddle lies below the gas's level.", "eV": {"r²SCAN+rVV10": 0.85, "HSE06-D3(BJ)": 0.75, "rev-vdW-DF2": 0.88, "RPBE": 1.26}, "agreement": "The slab's 3 methods with dispersion agree on the sign, and span 0.13 eV, or 15% of r²SCAN+rVV10's value. RPBE, without dispersion, has the same sign as r²SCAN+rVV10.", "zero_point_term_to_add_eV": {"r²SCAN+rVV10": 0.0}}, {"quantity": "reverse barrier", "definition": "The energy of the saddle less that of the path's end.", "eV": {"r²SCAN+rVV10": 1.59, "HSE06-D3(BJ)": 1.64, "rev-vdW-DF2": 1.52, "RPBE": 1.34}, "agreement": "The slab's 3 methods with dispersion span 0.12 eV, or 8% of r²SCAN+rVV10's value.", "zero_point_term_to_add_eV": {"r²SCAN+rVV10": 0.0}}, {"quantity": "largest rise", "definition": "Each method's own largest rise from one state to a later one, between the reactants and the products, among the states that it calculated. In r²SCAN+rVV10 it's from the path's start to the saddle.", "eV": {"r²SCAN+rVV10": 1.21, "HSE06-D3(BJ)": 1.2, "rev-vdW-DF2": 1.21, "RPBE": 1.26}, "agreement": "The slab's 3 methods with dispersion span 0.01 eV, or 1% of r²SCAN+rVV10's value.", "zero_point_term_to_add_eV": {"r²SCAN+rVV10": -0.04}}, {"quantity": "adsorption energy", "definition": "The energy of the path's start less that of the reactants apart. It's negative where the gas binds, before it reacts. Only places near the reacting sites were searched.", "eV": {"r²SCAN+rVV10": -0.36, "HSE06-D3(BJ)": -0.45, "rev-vdW-DF2": -0.33, "RPBE": 0.1}, "agreement": "The slab's 3 methods with dispersion agree on the sign, and span 0.12 eV, or 33% of r²SCAN+rVV10's value. RPBE, without dispersion, has the opposite sign to r²SCAN+rVV10.", "zero_point_term_to_add_eV": {"r²SCAN+rVV10": 0.03}}, {"quantity": "reaction energy", "definition": "The energy of the path's end less that of the reactants apart. It's negative where the step releases energy. The product is the minimum in which this path ends, and may not be the lowest.", "eV": {"r²SCAN+rVV10": -0.74, "HSE06-D3(BJ)": -0.89, "rev-vdW-DF2": -0.64, "RPBE": -0.08}, "agreement": "The slab's 3 methods with dispersion agree on the sign, and span 0.25 eV, or 34% of r²SCAN+rVV10's value. RPBE, without dispersion, has the same sign as r²SCAN+rVV10.", "zero_point_term_to_add_eV": {"r²SCAN+rVV10": 0.0}}], "rate_constants": {"about": "log₁₀ of rates in s⁻¹ over one saddle at one site, by harmonic transition-state theory. Each takes its method's energies, and r²SCAN+rVV10's quantum vibrations of the atoms that the zero-point terms cover, with those under 50 cm⁻¹ raised to that. The spread is that of the methods with dispersion. It isn't the whole error, since tunnelling, other paths, anharmonic motion and the other atoms' entropy are left out. None is given where a barrier is too low for the theory, or from a molecule that the method binds by under 3kT. They haven't been checked against measurements, and aren't rates of growth or etching.", "tables": [{"of": "From the gas over the saddle. It's for a free site and an ideal gas at 1 Torr, and holds while adsorbed molecules mostly desorb again. None is given where they would mostly fill the site.", "rates": [{"celsius": 400, "log10_per_second": {"r²SCAN+rVV10": -3.4, "HSE06-D3(BJ)": -2.6, "rev-vdW-DF2": -3.6, "RPBE": -6.5}, "spread_in_decades": 1.0}, {"celsius": 550, "log10_per_second": {"r²SCAN+rVV10": -2.1, "HSE06-D3(BJ)": -1.5, "rev-vdW-DF2": -2.3, "RPBE": -4.6}, "spread_in_decades": 0.8}, {"celsius": 700, "log10_per_second": {"r²SCAN+rVV10": -1.2, "HSE06-D3(BJ)": -0.7, "rev-vdW-DF2": -1.4, "RPBE": -3.3}, "spread_in_decades": 0.7}]}, {"of": "From the path's start over the saddle. The molecule can desorb instead, so this doesn't rank gases by how readily they react.", "rates": [{"celsius": 400, "log10_per_second": {"r²SCAN+rVV10": 3.2, "HSE06-D3(BJ)": 3.3, "rev-vdW-DF2": 3.2, "RPBE": null}, "spread_in_decades": 0.1}, {"celsius": 550, "log10_per_second": {"r²SCAN+rVV10": 4.8, "HSE06-D3(BJ)": 4.9, "rev-vdW-DF2": 4.8, "RPBE": null}, "spread_in_decades": 0.1}, {"celsius": 700, "log10_per_second": {"r²SCAN+rVV10": 5.9, "HSE06-D3(BJ)": 6.0, "rev-vdW-DF2": 5.9, "RPBE": null}, "spread_in_decades": 0.1}]}, {"of": "Backwards from the path's end over the saddle.", "rates": [{"celsius": 400, "log10_per_second": {"r²SCAN+rVV10": 0.8, "HSE06-D3(BJ)": 0.4, "rev-vdW-DF2": 1.3, "RPBE": 2.6}, "spread_in_decades": 0.9}, {"celsius": 550, "log10_per_second": {"r²SCAN+rVV10": 2.9, "HSE06-D3(BJ)": 2.6, "rev-vdW-DF2": 3.3, "RPBE": 4.4}, "spread_in_decades": 0.7}, {"celsius": 700, "log10_per_second": {"r²SCAN+rVV10": 4.4, "HSE06-D3(BJ)": 4.1, "rev-vdW-DF2": 4.8, "RPBE": 5.7}, "spread_in_decades": 0.7}]}]}, "notes": ["HSE06-D3(BJ)'s exact exchange is on VASP's coarser grid (PRECFOCK = Fast). "], "states": {"about": "All of these are r²SCAN+rVV10's, unless a key names another method. An atom's number is its place in the cell, and a bonded neighbour is any atom within about 1.3 times the sum of the covalent radii, which at a saddle can be a mere contact. Energies count from the surface before the step, with any arriving gas far away. An imaginary wavenumber is from DFT's curvature along a direction that the optimiser's model gave, so its size is roughly a lower limit. Stiff vibrations are the harmonic ones above 1300 cm⁻¹, of the atoms around the reacting bonds alone. A slab's gap and edges are those of the whole thin slab at its k-points, surface states and underside included, so they aren't the material's own. Those points omit Γ, so they can overstate even the slab's gap, and serve only to compare states. Where a molecule has no bound empty level, its LUMO is a state of its box. The dipole is the whole cell's, and is positive where its positive end is on top. Bader's charges are from VASP's smooth valence density, in basins that critic2 found, and in tests lay up to 0.23 e from those of our DFT code (about 6% of Si's, and 10% of H's). ", "in_order": [{"state": "the surface before the step", "is": "a minimum", "bonded_neighbours_Å": {"P4": "In7 2.51, In8 2.51, In16 2.57", "In8": "P5 2.51, P4 2.51, P20 2.52"}, "bader_charges_e": {"P4": -0.8, "In8": 0.84}, "gap_eV": {"r²SCAN+rVV10": 1.96, "HSE06-D3(BJ)": 2.37}, "band_edges_from_the_vacuum_eV": {"r²SCAN+rVV10": {"highest_filled": -5.61, "lowest_empty": -3.66}, "HSE06-D3(BJ)": {"highest_filled": -5.83, "lowest_empty": -3.46}}, "dipole_e_Å": -0.01}, {"state": "the arriving gas", "is": "a molecule of SiH₄", "lengths_Å": {"Si73–H74": 1.48}, "stiff_vibrations_per_cm": [2233, 2243, 2243, 2244], "bonded_neighbours_Å": {"Si73": "H75 1.48, H76 1.48, H77 1.48, H74 1.48", "H74": "Si73 1.48"}, "bader_charges_e": {"Si73": 2.61, "H74": -0.66}, "homo_lumo_gap_eV": {"r²SCAN+rVV10": 8.75, "HSE06-D3(BJ)": 9.0}}, {"state": "the path's start", "is": "a minimum", "energy_eV": -0.36, "lengths_Å": {"Si73–P4": 3.95, "H74–In8": 2.36, "Si73–H74": 1.5}, "stiff_vibrations_per_cm": [2095, 2232, 2247, 2258], "bonded_neighbours_Å": {"P4": "In7 2.51, In8 2.52, In16 2.56", "In8": "P5 2.52, P4 2.52, P20 2.52", "Si73": "H76 1.48, H77 1.48, H75 1.48, H74 1.50", "H74": "Si73 1.50"}, "bader_charges_e": {"P4": -0.81, "In8": 0.87, "Si73": 2.57, "H74": -0.66, "sum over the atoms from the gas": 0.0}, "gap_eV": {"r²SCAN+rVV10": 1.98, "HSE06-D3(BJ)": 2.4}, "dipole_e_Å": 0.15}, {"state": "the saddle", "is": "a saddle", "energy_eV": 0.85, "lengths_Å": {"Si73–P4": 2.58, "H74–In8": 1.97, "Si73–H74": 1.69}, "angles_deg": {"H74–Si73–P4": 76, "Si73–H74–In8": 128}, "imaginary_wavenumber_per_cm": 336, "stiff_vibrations_per_cm": [1408, 2111, 2149, 2189], "bonded_neighbours_Å": {"P4": "In7 2.50, In8 2.54, In16 2.54, Si73 2.58", "In8": "H74 1.97, P20 2.52, P5 2.52, P4 2.54", "Si73": "H77 1.49, H76 1.49, H75 1.49, H74 1.69, P4 2.58", "H74": "Si73 1.69, In8 1.97"}, "bader_charges_e": {"P4": -0.97, "In8": 0.93, "Si73": 2.44, "H74": -0.57, "sum over the atoms from the gas": -0.03}, "gap_eV": {"r²SCAN+rVV10": 1.98, "HSE06-D3(BJ)": 2.41}, "dipole_e_Å": -0.1}, {"state": "the path's end", "is": "a minimum", "energy_eV": -0.74, "lengths_Å": {"Si73–P4": 2.23, "H74–In8": 1.73, "Si73–H74": 4.52}, "stiff_vibrations_per_cm": [1769, 2155, 2168, 2228], "bonded_neighbours_Å": {"P4": "Si73 2.23, In7 2.55, In16 2.58, In8 2.68", "In8": "H74 1.73, P5 2.54, P20 2.57, P4 2.68", "Si73": "H77 1.48, H76 1.49, H75 1.49, P4 2.23", "H74": "In8 1.73"}, "bader_charges_e": {"P4": -1.19, "In8": 0.94, "Si73": 2.44, "H74": -0.32, "sum over the atoms from the gas": 0.21}, "gap_eV": {"r²SCAN+rVV10": 2.03, "HSE06-D3(BJ)": 2.46}, "dipole_e_Å": 0.02}]}, "structures": {"about": "Positions in Å of the reacting groups and the atoms that hold them, with the vacuum along +z. The slab is periodic in its plane, so two bonded atoms may be printed a cell apart. The minima and saddles are r²SCAN+rVV10's.", "the path's start": "P4 2.07 4.14 15.97; P5 6.23 4.16 15.98; In7 -0.01 5.38 15.34; In8 4.15 5.44 15.37; In16 2.07 2.87 13.75; P20 4.16 7.27 13.64; Si73 3.10 7.21 18.23; H74 3.92 7.16 16.97; H75 3.47 6.03 19.04; H76 3.44 8.46 18.93; H77 1.67 7.15 17.86", "the saddle": "P4 2.12 4.28 15.72; P5 6.26 4.14 15.99; In7 -0.05 5.44 15.28; In8 4.27 5.60 15.49; In16 2.07 2.75 13.69; P20 4.20 7.33 13.65; Si73 2.52 4.95 18.18; H74 3.61 5.90 17.31; H75 1.77 3.71 18.54; H76 3.57 4.95 19.25; H77 1.56 6.08 18.32", "the path's end": "P4 2.13 4.39 15.62; P5 6.24 4.12 16.01; In7 -0.16 5.45 15.29; In8 4.37 5.83 15.88; In16 2.11 2.82 13.57; P20 4.18 7.21 13.71; Si73 1.94 2.84 17.21; H74 4.10 6.81 17.28; H75 0.74 1.99 16.97; H76 3.14 1.96 17.15; H77 1.84 3.45 18.56"}, "run_times": ["relaxations with the learned potential PET-MAD and D3(BJ) (72 atoms): 23 s on 8 vCPUs (AMD EPYC).", "search for the step's paths with the learned potential PET-MAD and D3(BJ) (77 atoms): 1,202 s on 16 vCPUs (AMD EPYC).", "r²SCAN+rVV10 relaxation in VASP, with the learned potential PET-MAD choosing the steps, 2 runs (72 to 77 atoms): 887 to 973 s each on 32 vCPUs (AMD EPYC).", "r²SCAN+rVV10 single point in VASP, after a rough start in RPBE, 5 runs (72 to 77 atoms): 349 to 867 s each on 32 vCPUs (AMD EPYC, Intel Xeon).", "r²SCAN+rVV10 relaxation of a molecule in VASP, with the learned potential PET-MAD choosing the steps (5 atoms): 106 s on 8 vCPUs (AMD EPYC).", "r²SCAN+rVV10 single point of a molecule in VASP, after a rough start in RPBE (5 atoms): 117 s on 8 vCPUs (AMD EPYC).", "r²SCAN+rVV10 search for saddles and their ends in VASP, with the learned potential PET-MAD choosing the steps (77 atoms): 12,798 s on 32 vCPUs (Intel Xeon).", "rev-vdW-DF2 single point of a molecule in VASP, after a rough start in RPBE (5 atoms): 42 s on 8 vCPUs (AMD EPYC).", "RPBE single point of a molecule in VASP, after a rough start in RPBE (5 atoms): 26 s on 8 vCPUs (AMD EPYC).", "HSE06-D3(BJ) single point of a molecule in VASP, after a rough start in RPBE (5 atoms): 40 s on 8 vCPUs (AMD EPYC).", "rev-vdW-DF2 single point in VASP, after a rough start in RPBE, 4 runs (72 to 77 atoms): 318 to 424 s each on 32 vCPUs (AMD EPYC, Intel Xeon).", "RPBE single point in VASP, after a rough start in RPBE, 4 runs (72 to 77 atoms): 257 to 376 s each on 32 vCPUs (AMD EPYC).", "HSE06-D3(BJ) single point in VASP, after a rough start in RPBE, 4 runs (72 to 77 atoms): 1,788 to 4,105 s each on 32 vCPUs (AMD EPYC).", "r²SCAN+rVV10 force constants by finite differences in VASP, 4 runs (72 to 77 atoms): 8,627 to 11,069 s each on 32 vCPUs (AMD EPYC, Intel Xeon).", "r²SCAN+rVV10 force constants by finite differences in VASP (5 atoms): 752 s on 8 vCPUs (AMD EPYC)."]}